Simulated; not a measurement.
{"formula": "TiVAl", "space_group": "P6_3/mmc", "property": "plasma frequency and Fermi velocity", "method": {"name": "r²SCAN", "program": "The DFT code and BoltzTraP2 26.3.1", "known_error": "In our tests on 28 metals, its plasma frequencies missed the measured ones by 13% in the median and were mostly too high, most of all in the magnets Fe and FeSn, at 1.7 and 2.6 times the measured."}, "notes": ["BoltzTraP2 interpolated the bands from 1105 irreducible k-points. The sums over the Fermi surface are at 300 K, without spin–orbit coupling. The plasma frequency is Drude's, unscreened. All electrons are taken to have one mean free path λ, which isn't calculated. Correlations that make electrons heavier are left out.", "These are the figures of the magnetic order that is given, and can change much with that order.", "The remaining notes are on the crystal's structure and ground state.", "r²SCAN can give a metal moments that are too large, or that the real one lacks, and can choose the wrong order.", "r²SCAN's large moments on V made several metals' volumes over 5% too large in our tests."], "structure": {"cell": {"a": 4.463, "c": 5.414}, "sites": [["Ti", "2a", 0, 0, 0], ["V", "2c", "1/3", "2/3", 0.25], ["Al", "2d", "1/3", "2/3", 0.75]], "relaxed_in": "r²SCAN", "starting_structure": "a calculated one from the Open Quantum Materials Database"}, "values": {"plasma_frequency_eV": 0.84, "rms_fermi_velocity_1e5_m_per_s": 1.05, "resistivity_times_mean_free_path_1e-16_ohm_m2": 85.2, "lowest_plasma_frequency_eV": 0.83, "highest_plasma_frequency_eV": 0.87, "resistivity_times_mean_free_path_along_best_axis_1e-16_ohm_m2": 79.3, "resistivity_times_mean_free_path_along_worst_axis_1e-16_ohm_m2": 88.5}, "ground_state": {"method": "r²SCAN", "program": "dft", "energy_above_hull_meV_per_atom": 46, "magnetic_order": "antiferromagnetic"}, "notes_on_the_results": {"notes": ["The plasma frequency is 0.83 eV in the ab plane and 0.87 along c, with a root mean square of 0.84. On their own k-mesh, these sums have 0.38 states per eV and atom at the Fermi level.", "The resistivity times λ is 88.5 × 10⁻¹⁶ Ω m² in the ab plane and 79.3 along c, with a harmonic mean of 85.2."]}, "run_times": {"this_property": ["r²SCAN single point with band energies (6 atoms, 1,089 k-points, bands at 80 k-points, spin-polarised): 27 s on 4 vCPUs (AMD EPYC).", "r²SCAN single point with band energies, 6 runs (6 atoms, 1,089 k-points, spin-polarised): from 10 s (bands at 189 k-points) to 20 s (bands at 1,105 k-points) on 16 vCPUs (AMD EPYC), summing to 88 s.", "BoltzTraP2, band interpolation and Boltzmann transport, 4 runs (6 atoms, 8 bands): from 4 s (80 irreducible k-points) to 15 s (1,105 irreducible k-points) on 4 vCPUs (AMD EPYC), summing to 29 s.", "Together these used 27 vCPU-minutes."]}}